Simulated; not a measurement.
{"formula": "LiBeSb", "space_group": "P6_3mc", "property": "infrared spectrum", "method": {"name": "r²SCAN, from the harmonic vibrations at Γ and the Born charges", "program": "dft", "known_error": "In our tests of r²SCAN on 200 measured infrared and Raman lines of 41 crystals, half of the frequencies were within 1.6% and nine in ten within 7%, soft ones worst, but no intensity was compared with a measurement."}, "notes": ["By symmetry, the optical modes are 3E2, seen in Raman spectra alone; 2A1 + 2E1, seen in both Raman and infrared spectra; and 3B1, seen in neither.", "Only a few kinds of bond are examined in naming a mode's motion, so it may also stretch others.", "The lines are at their harmonic, transverse frequencies. Stability away from Γ wasn't calculated. Intensities are areas, averaged over directions and for a mole of the formula as it's written. A relative one has the largest as 100, and is null where symmetry forbids the line. Brackets give the direction of the field that is absorbed. Only the main shares of the kinetic energy are given.", "The values leave out spin–orbit coupling.", "The remaining notes are on the crystal's structure and ground state.", "A real form can lie above another if it is made at high pressure or temperature. DFT can also misrank two forms, as r²SCAN puts rutile above anatase, and hcp Co above bcc.", "With spin–orbit coupling a gap in r²SCAN is usually too narrow, so it needn't be nearer the real one than the gap without."], "caution": "The crystal's structure or ground state is in some doubt; see the notes after the results.", "values": {"infrared_active_lines": 4, "strongest_line_cm-1": 274, "its_intensity_km_per_mol": 730, "total_intensity_km_per_mol": 1128, "highest_polar_longitudinal_frequency_cm-1": 461, "lines": [{"frequency_cm-1": 96, "symmetry": "E2", "relative_intensity": null, "raman_active": true, "kinetic_energy": "Sb 96%"}, {"frequency_cm-1": 152, "symmetry": "B1", "relative_intensity": null, "raman_active": false, "kinetic_energy": "Sb 100%"}, {"frequency_cm-1": 221, "symmetry": "A1 (∥ c)", "relative_intensity": 33, "raman_active": true, "kinetic_energy": "Li 95%"}, {"frequency_cm-1": 254, "symmetry": "E2", "relative_intensity": null, "raman_active": true, "kinetic_energy": "Li 92%"}, {"frequency_cm-1": 274, "symmetry": "E1 (⊥ c)", "relative_intensity": 100, "raman_active": true, "kinetic_energy": "Li 88%"}, {"frequency_cm-1": 297, "symmetry": "B1", "relative_intensity": null, "raman_active": false, "kinetic_energy": "Li 87%"}, {"frequency_cm-1": 375, "symmetry": "A1 (∥ c)", "relative_intensity": 14, "raman_active": true, "kinetic_energy": "Be 93%", "motion": "stretches Be–Sb"}, {"frequency_cm-1": 428, "symmetry": "B1", "relative_intensity": null, "raman_active": false, "kinetic_energy": "Be 87%", "motion": "stretches Be–Sb"}, {"frequency_cm-1": 441, "symmetry": "E2", "relative_intensity": null, "raman_active": true, "kinetic_energy": "Be 90%", "motion": "stretches Be–Sb"}, {"frequency_cm-1": 457, "symmetry": "E1 (⊥ c)", "relative_intensity": 8, "raman_active": true, "kinetic_energy": "Be 90%", "motion": "stretches Be–Sb"}]}, "structure": {"cell": {"a": 4.162, "c": 6.768}, "sites": [["Li", "2a", 0, 0, 0], ["Be", "2b", "1/3", "2/3", 0.1484], ["Sb", "2b", "1/3", "2/3", 0.7649]], "relaxed_in": "r²SCAN", "starting_structure": "a measured one from the Crystallography Open Database"}, "ground_state": {"method": "r²SCAN", "program": "dft", "energy_above_hull_meV_per_atom": 15, "magnetic_order": "none"}, "notes_on_the_results": {"notes": ["The Born charges, as means over directions and each element's atoms, are 1.37 for Li, 0.83 for Be and −2.20 for Sb.", "The remaining notes are on the crystal's structure and ground state.", "The crystal lies 15 meV per atom above another structure of this formula, one from the Materials Project in space group F-43m.", "Without spin–orbit coupling, a narrow gap in r²SCAN of a compound of Sb, Te, Hg or Tl can be too wide as well as too narrow."]}, "run_times": {"this_property": ["r²SCAN DFPT Γ-point phonons, permittivity and Born charges with their ground state (6 atoms, 320 k-points, 847-point k-mesh for the density and further k-points of its own for the field's response): 16 s on 16 vCPUs (AMD EPYC)."]}}